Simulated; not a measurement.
{"formula": "Sr3CaHf4O12", "space_group": "Pm", "property": "point defect", "of": {"defect": "F on O's site", "site": ["O", "1b", 0.0655, 0.5, 0.5124]}, "method": {"name": "r²SCAN supercell at one k-point, searched from several starting structures in PBEsol, relaxed in VASP, given its energies by single points in our DFT code, corrected for its size, and set against HSE06's band edges", "program": "VASP 6.6.1 for the supercells' structures, with our DFT code for their energies, our DFT code for the band edges and the permittivity, and pydefect 0.10.1 for the correction", "known_error": "Twenty donors' levels were 0.15 eV from measured ones on average, but the seven deeper than 0.1 eV were 0.4 off and the worst 1.4; formation energies were 0.5 eV off for Schottky and Frenkel pairs, nearly all in halides, and a like calculation of neutral oxygen vacancies was 0.8 eV off. All those tests but the oxygen vacancies' had VASP's energies for the supercells, and not our DFT code's. The cells weren't relaxed again in our DFT code, which would usually change the energies only slightly."}, "notes": ["The remaining notes are on the crystal's structure and ground state.", "The gap in r²SCAN is typically 20 to 30% too narrow, by our tests."], "caution": "Some of these results are doubtful; see the notes after them.", "values": {"host_band_gap_eV": 5.91, "stable_charges": [1, -1], "further_charges_may_be_stable": true, "transition_levels": [{"charges": "+1/-1", "above_valence_band_eV": 5.83, "below_conduction_band_eV": 0.08}], "formation_energy_with_fermi_level_at_valence_band_top_eV": {"+1": -3.9, "-1": 7.76}, "formation_energy_with_fermi_level_in_mid_gap_eV": -0.94, "growth_for_these_energies": {"favours_the_defect": "most", "chemical_potentials_from_elements_at_0_K_eV": {"F": -5.77, "O": -5.67}, "in_equilibrium_with": ["the phases into which the crystal would decompose, in its place", "solid CaHfO₃ from the Materials Project", "solid CaF₂ from the Materials Project", "solid HfO₂ from the Materials Project", "solid Hf₆O (structure by analogy)"]}}, "structure": {"cell": {"a": 5.718, "b": 8.121, "c": 5.782, "beta": 90.16}, "sites": [["Sr", "1a", 0, 0, 0], ["Sr", "1a", 0.4846, 0, 0.507], ["Sr", "1b", 0.4981, 0.5, 0.4436], ["Ca", "1b", 0.9856, 0.5, 0.9306], ["Hf", "2c", 0.4928, 0.2525, 0.9738], ["Hf", "2c", 0.9938, 0.2519, 0.4712], ["O", "1a", 0.5635, 0, 0.9655], ["O", "1a", 0.9202, 0, 0.4485], ["O", "1b", 0.0655, 0.5, 0.5124], ["O", "1b", 0.3994, 0.5, 0.9856], ["O", "2c", 0.2092, 0.2093, 0.757], ["O", "2c", 0.2846, 0.2158, 0.2631], ["O", "2c", 0.7085, 0.2872, 0.6882], ["O", "2c", 0.7877, 0.3009, 0.1794]], "relaxed_in": "r²SCAN", "starting_structure": "a calculated one from the Materials Project"}, "ground_state": {"method": "r²SCAN", "program": "our DFT code", "energy_above_hull_meV_per_atom": 8, "magnetic_order": "none"}, "notes_on_the_results": {"notes": ["Charges from +1 to −1 were calculated, in a supercell of 80 atoms whose images lie 11.4 Å apart. There, at one mean-value k-point, away from Γ, VASP relaxed 13 defect structures with PBEsol, and then, with r²SCAN, the best at each charge that the defect held. A relaxation stops, often at its first step in the second functional, once it is predicted to gain under 4 meV more in the first or 8 meV in the second, and that gain is counted. One that runs out of steps may have up to 50 meV left. The size correction (after Kumagai and Oba) uses a static permittivity of 26 to 33 by axis. Of three sites it is on the one that is lowest at a charge of +1, by 0.03 and 0.04 eV in PBEsol. Its other charges were started only there, and on another site its levels may differ. Of the eight sites that O has, only three were calculated.", "Aligned by the mean electrostatic potential, HSE06's valence-band top lies 0.75 eV below r²SCAN's, and its conduction-band bottom 0.29 eV above r²SCAN's, whose gap is 4.87 eV with the supercell's settings. These values leave out spin–orbit coupling, which narrows the ground state's gap by 0.09 eV. Unless it is said below, a deep level stays put while those edges move, so its depth changes by that edge's shift.", "The formation energies and levels are from single points in our DFT code with r²SCAN, at the same k-point, on the structures that VASP relaxed: the perfect cell's and the defect's at charges of +1 and −1. The elements' energies are our DFT code's too, as the chemical potentials are. The structures, the spins and the orbitals that decide which states count are VASP's. So are r²SCAN's own gap and band edges above.", "The level (+1/−1) takes more than one electron at once, but there the charge 0 lies 0.07 eV higher by a hydrogen-like estimate, so near that a negative U isn't shown.", "At a charge of +1, it has 2 Hf at 2.21 Å, 1 Sr at 2.54 Å and 1 Ca at 2.61 Å, where O had 2 Hf at 2.07 Å, 1 Ca at 2.46 Å and 1 Sr at 2.51 Å. At a charge of −1, it has 2 Hf at 2.24 Å, 1 Ca at 2.25 Å, 3 O at 2.52 to 2.71 Å and 1 Sr at 2.59 Å, where O had 2 Hf at 2.07 Å, 1 Ca at 2.46 Å and 1 Sr at 2.51 Å, and lies 0.9 Å off the site.", "These energies put the crystal 8 meV per atom above its competing phases of other formulas, which is within the functional's error, so it is taken as level with them, which narrows the chemical potentials' range or fixes them.", "F₂ and O₂ are taken as no richer than at 1000 K and 1 bar, and all else is at 0 K. With the Fermi level less than 3.90 eV above the valence-band top its energy is below zero, so it would form until it had pushed the Fermi level back.", "The level (+1/−1) lies inside r²SCAN's own conduction band, and would leave the gap if it moved with that edge to HSE06's. The level (+1/−1) lies so near the conduction-band bottom that the charge −1 may not be stable. Only the nearest neighbours are listed, so longer bonds may be left out. HSE06 often makes so wide a gap too narrow, by a few tenths of an eV or, in the widest, by over 2 eV, so levels may lie further from one edge or both than is given, and one just inside the true gap may be missed. The edges' error also passes into the formation energies of charged states, and of those with a shallow or localised carrier."]}, "run_times": {"this_property": ["Our DFT code, r²SCAN single point (20 atoms, 36 k-points): 29 s on 4 vCPUs (Intel Xeon).", "Our DFT code, HSE06 single point with band energies (20 atoms, 24 k-points, bands at 1 k-point): 89 s on 16 vCPUs (Intel Xeon).", "Our DFT code, r²SCAN single point with band energies (20 atoms, 64 k-points, bands at 4 k-points): 43 s on 4 vCPUs (Intel Xeon).", "Our DFT code, r²SCAN DFPT Γ-point phonons, permittivity and Born charges with their ground state (20 atoms, 36 k-points, further k-points of its own for the field's response): 1.8 min on 16 vCPUs (Intel Xeon).", "pydefect, finite-size charge corrections, 15 runs: 1 to 3 s each on 4 vCPUs (AMD EPYC), summing to 29 s.", "Our DFT code, r²SCAN single point, 3 runs (80 atoms, 1 k-point): from 24 s to 2.8 min (charged cell) on 4 vCPUs (Intel Xeon), summing to 4.6 min.", "Its runs, timed or not, include those on the perfect crystal, and any on an element, but not those behind its hull of competing phases."]}}